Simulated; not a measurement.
{"formula": "Ba3CoPu2O9", "space_group": "P-3m1", "property": "relaxed structure and formation energy", "method": {"name": "r²SCAN+U (U = 2.3 eV on Co)", "program": "dft", "known_error": "On oxides and halides with a U in our tests, it missed measured formation enthalpies by 0.03 eV per atom and volumes by 1% on average."}, "notes": ["A learned potential took the relaxation's first steps, and DFT finished it. No distortion of lower symmetry was looked for, except any that an order of spins or orbitals brings, so the crystal may be unstable against one.", "The values with spin–orbit coupling rest on a further run, with no atom moved and the spins started along c. All the others leave it out. With Pa to Cm we haven't tested the coupling's effect on the formation energy against measurement, and it can differ much between functionals and between programs.", "The hull is built from a list of measured and predicted phases of these elements, in the same method. Most of those were relaxed by a learned potential and then loosely by DFT, which in a few left the potential's cell as it was.", "The energies of the metals with a U, and of O₂, F₂ and Cl₂, each have a shift that is fitted to measured formation enthalpies.", "The density takes Pu's mass number as 244.", "A label such as Ba1 counts that element's sites, in the structure's order.", "The formation energy is relative to bcc Ba, Co's fitted energy, distorted δ-Pu (not its usual form, antiferromagnetic in r²SCAN, unlike the real metal) and O₂'s fitted energy.", "Our list of phases has no other structure of this formula, so none was compared.", "A partly filled 5f shell has several states in r²SCAN, and a calculation can end in one that is up to 0.1 eV per atom above the lowest, with another gap and another ranking of the magnetic orders.", "The moments on plutonium are the spins alone, without the orbital moment, which opposes the spin and is usually as large or larger. The real moments on plutonium, and their order, may be quite different, or they may vanish.", "Plutonium has no stable isotope, so this crystal is radioactive.", "Its gap is called direct or indirect in the zone of the magnetic cell, which is twice as large as the crystal's primitive cell and folds its bands. r²SCAN puts the filled 5f levels of plutonium too high and the empty ones too low, so the real gap may be much wider than r²SCAN's, as it was by 1.5 to 2 eV in our tests of three dioxides.", "r²SCAN+U can choose the wrong magnetic order, or give one to a crystal that really has none."], "caution": "Some of these results are doubtful; see the notes after them.", "values": {"formation_energy_eV_per_atom": -2.992, "energy_above_hull_meV_per_atom": 0, "band_gap_eV": 1.06, "gap_is_direct": true, "least_direct_gap_eV": 1.06, "density_g_per_cm3": 7.99, "volume_Å3_per_atom": 15.28, "magnetic_order": "antiferromagnetic", "kind_of_order_is_decided_in_this_method": true, "net_moment_μB_per_formula_unit": 0.0, "formation_energy_with_spin_orbit_eV_per_atom": -3.042, "band_gap_with_spin_orbit_eV": 1.03, "dimensions_of_bonding": 3, "is_polar": false, "nearest_neighbours_Å": {"Pu–O": 2.08, "Co–O": 2.11, "Ba–O": 2.92}, "neighbours": {"Ba1": "12 O (6 at 2.99 and 6 at 3.02 Å) [BaO₁₂ cuboctahedron]", "Ba2": "12 O (3 at 2.92, 6 at 2.99 and 3 at 3.08 Å) [BaO₁₂ cuboctahedron]", "Co": "6 O at 2.11 Å [CoO₆ octahedron]", "Pu": "6 O (3 at 2.08 and 3 at 2.17 Å) [PuO₆ octahedron]", "O1": "2 Pu at 2.17 Å (180° apart) and 4 Ba (2 at 2.99 and 2 at 3.08 Å)", "O2": "1 Pu at 2.08 Å, 1 Co at 2.11 Å and 4 Ba (1 at 2.92, 2 at 2.99 and 1 at 3.02 Å)"}, "shortest_distances_of_other_pairs_Å": {"Ba–Pu": 3.52, "Ba–Co": 3.64}, "lowest_mixture_of_other_formulas": [{"formula": "Ba2PuO5", "space_group": "C2/c", "share_of_atoms": 0.533, "formation_energy_eV_per_atom": -3.133, "structure_is_from": "Alexandria"}, {"formula": "BaPuO3", "space_group": "Pnma", "share_of_atoms": 0.333, "formation_energy_eV_per_atom": -3.429, "structure_is_from": "the Materials Project"}, {"formula": "CoO", "space_group": "P6_3mc", "share_of_atoms": 0.133, "formation_energy_eV_per_atom": -1.233, "structure_is_from": "the Materials Project"}], "energy_above_that_mixture_meV_per_atom": -14}, "structure": {"cell": {"a": 5.985, "c": 7.389}, "sites": [["Ba", "1a", 0, 0, 0], ["Ba", "2d", "1/3", "2/3", 0.3458], ["Co", "1b", 0, 0, 0.5], ["Pu", "2d", "1/3", "2/3", 0.8222], ["O", "3e", 0.5, 0, 0], ["O", "6i", 0.1667, 0.8333, 0.6646]], "relaxed_in": "r²SCAN+U (U = 2.3 eV on Co)", "before_relaxation": {"source": "a calculated one from the Alexandria database", "space_group": "P-3m1", "cell": {"a": 6.016, "c": 7.46}, "sites": [["Ba", "1a", 0, 0, 0], ["Ba", "2d", "1/3", "2/3", 0.3499], ["Co", "1b", 0, 0, 0.5], ["Pu", "2d", "1/3", "2/3", 0.8259], ["O", "3e", 0.5, 0, 0], ["O", "6i", 0.1673, 0.8327, 0.666]]}}, "notes_on_the_results": {"notes": ["Through its 12 O, Ba1 shares faces with 6 Ba, 2 Co and 6 Pu, and corners with 12 Ba. Through its 12 O, Ba2 shares faces with 6 Ba, 3 Co and 5 Pu, and corners with 12 Ba. Through its 6 O, Co shares faces with 8 Ba, and corners with 6 Pu. Through its 6 O, Pu shares faces with 8 Ba, and corners with 3 Co and 3 Pu (Pu–O–Pu 180°).", "The CoO in the mixture lies 4 meV per atom below its usual form, which is in space group Fm-3m (COD 1533087).", "Occupations of the d shells' natural orbitals, out of 1 for each spin, with U = 2.3 eV on Co: Co, majority 1.00, 0.99 × 2, 0.97 × 2 and minority 0.99 × 2, 0.13 × 2, 0.04.", "The electrons with a U may settle in several states, and this is the lowest that a search found in this cell."]}, "run_times": {"relaxation_and_ground_state": ["The learned potential PET-OMat, first guess at the structure, which DFT may not use (15 atoms): 6 s on 4 vCPUs (Intel Xeon).", "r²SCAN+U single point, 15 runs: from 19 s (15 atoms, 72 k-points, light settings) to 92 s (15 atoms, 48 k-points, spin-polarised) on 4 vCPUs (Intel Xeon), summing to 13 min.", "r²SCAN+U single point, 16 runs (spin-polarised): from 19 s to 3.4 min (both of those: 30 atoms, 36 k-points, light settings) on 16 vCPUs, summing to 16 min.", "r²SCAN+U search for the lowest filling of the orbitals, 2 runs (spin-polarised, light settings): 28 s (30 atoms, 9 k-points) and 3.8 min (15 atoms, 18 k-points) on 4 vCPUs (Intel Xeon).", "r²SCAN+U relaxation (15 atoms, 100 k-points, spin-polarised, 7 steps): 71 s on 16 vCPUs (Intel Xeon).", "r²SCAN+U single point with band energies, 3 runs (30 atoms, spin-polarised): from 25 s (36 k-points, bands at 11 k-points) to 56 s (144 k-points, bands at 24 k-points) on 16 vCPUs (Intel Xeon), summing to 2.2 min.", "r²SCAN+U+SOC single point with band energies (30 atoms, 36 k-points, bands at 11 k-points): 4.3 min on 16 vCPUs (Intel Xeon).", "Together these used 7.6 vCPU-hours."]}}